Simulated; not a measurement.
{"formula": "NaTlAu2Te2", "space_group": "P-3m1", "property": "plasma frequency and Fermi velocity", "method": {"name": "r²SCAN+rVV10", "program": "The DFT code and BoltzTraP2 26.3.1", "known_error": "In our tests on 28 metals, its plasma frequencies missed the measured ones by 13% in the median and were mostly too high, most of all in the magnets Fe and FeSn, at 1.7 and 2.6 times the measured."}, "caution": "Some of these results are doubtful; see the notes after them.", "values": {"plasma_frequency_eV": null, "rms_fermi_velocity_1e5_m_per_s": null, "resistivity_times_mean_free_path_1e-16_ohm_m2": null}, "structure": {"cell": {"a": 4.666, "c": 8.741}, "sites": [["Na", "1a", 0, 0, 0], ["Tl", "1b", 0, 0, 0.5], ["Au", "2d", "1/3", "2/3", 0.2261], ["Te", "2d", "1/3", "2/3", 0.764]], "relaxed_in": "r²SCAN+rVV10", "starting_structure": "a calculated one from the Open Quantum Materials Database"}, "ground_state": {"method": "r²SCAN+rVV10", "program": "dft", "energy_above_hull_meV_per_atom": 23, "magnetic_order": "none"}, "notes_on_the_results": {"notes": ["The sums over the Fermi surface are at 300 K, without spin–orbit coupling. The plasma frequency is Drude's, unscreened. All electrons are taken to have one mean free path λ, which isn't calculated. Correlations that make electrons heavier are left out. The figures below failed a check, so they are only a guide, and aren't given as values.", "The plasma frequency is 0.71 eV in the ab plane and 0.11 along c, with a root mean square of 0.58. The root-mean-square velocity is 3.10 × 10⁵ m/s. On their own k-mesh, these sums have 0.037 states per eV and atom at the Fermi level.", "The resistivity times λ is 368 × 10⁻¹⁶ Ω m² in the ab plane and 11000 along c, with a harmonic mean of 543. A product of over 999 isn't given as a value, since it is only rough, and the k-mesh's noise can make it far too low.", "These figures aren't quite converged: between the two densest k-meshes that were used, the lowest, the middle and the highest plasma frequency differ by 0.00, 0.03 and 0.03 eV, and their root mean square by 4%.", "A plasma frequency under 0.2 eV may be mostly the k-mesh's noise.", "These figures fail our check of the slopes at some points, where the interpolated ones are about 9% too shallow.", "The remaining notes are on the crystal's structure and ground state.", "The ground state's bands, in r²SCAN+rVV10, touch or overlap only slightly, and that functional can close a real gap."]}, "run_times": {"this_property": ["r²SCAN+rVV10 single point with band energies (6 atoms, 375 k-points, bands at 69 k-points): 24 s on 4 vCPUs (Intel Xeon).", "r²SCAN+rVV10 single point with band energies, 24 runs (6 atoms, 375 k-points): from 5 s (bands at 161 k-points) to 51 s (bands at 1,996 k-points) on 16 vCPUs, summing to 11 min.", "BoltzTraP2, band interpolation and Boltzmann transport, 5 runs (6 atoms, 5 bands): from 2 s (69 irreducible k-points) to 52 s (2,887 irreducible k-points) on 4 vCPUs (AMD EPYC), summing to 65 s.", "BoltzTraP2, band interpolation and Boltzmann transport, 2 runs (6 atoms, 5 bands): 4.7 min (7,984 irreducible k-points) and 23 min (16,680 irreducible k-points) on 32 vCPUs.", "Together these used 18 vCPU-hours."]}}